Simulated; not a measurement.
{"formula": "LiBaBiS3", "space_group": "Pnma", "property": "Bader charges", "method": {"name": "r²SCAN, with Bader's analysis of the density", "program": "our DFT code", "known_error": "In our tests on over 100 crystals, our DFT code's and VASP's mean charges of an element differed by 0.01 e in the median, and by about 0.3 e at most, in perchlorates, where our DFT code's match a calculation with all the electrons."}, "notes": ["Sites are numbered by element in the order of the structure's list, and are given only where an element's atoms differ by 0.05 e or more.", "A Bader charge is not an oxidation state: in a salt it's usually smaller, and in an alloy it also counts how the atoms share the space.", "Our own script averages the atoms' charges, and gives any maximum of the density on a bond between two like atoms of a non-metal or metalloid to those atoms.", "The values leave out spin–orbit coupling.", "The remaining notes are on the crystal's structure and ground state.", "Without spin–orbit coupling, the gap in r²SCAN of a compound of Pb, Bi or Po can be far wider than the real one, as it is in PbTe and Bi₂Te₃.", "With spin–orbit coupling a gap in r²SCAN is usually too narrow, so it needn't be nearer the real one than the gap without."], "structure": {"cell": {"a": 10.474, "b": 4.16, "c": 13.619}, "sites": [["Li", "4c", 0.2456, 0.25, 0.2208], ["Ba", "4c", 0.2557, 0.25, 0.4959], ["Bi", "4c", 0.0045, 0.25, 0.7483], ["S", "4c", 0.0584, 0.25, 0.1159], ["S", "4c", 0.2528, 0.25, 0.8196], ["S", "4c", 0.4318, 0.25, 0.1145]], "relaxed_in": "r²SCAN", "starting_structure": "a guess, made by putting other elements into another crystal's structure, and relaxing or resizing it with learned potentials"}, "values": {"mean_charges_e": {"Li": 0.87, "Ba": 1.51, "Bi": 1.36, "S": -1.25}, "charges_of_unlike_sites_e": {"S1": -1.24, "S2": -1.29, "S3": -1.23}, "mean_basin_volumes_Å3": {"Li": 3.5, "Ba": 27.1, "Bi": 21.7, "S": 32.0}}, "ground_state": {"method": "r²SCAN", "program": "our DFT code", "energy_above_hull_meV_per_atom": 0, "magnetic_order": "none"}, "run_times": {"this_property": ["Our DFT code, r²SCAN single point with Bader charges (24 atoms, 72 k-points): 24 s on 16 vCPUs (Intel Xeon)."]}}